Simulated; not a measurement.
{"formula": "DyNi2B2", "space_group": "C2/c", "property": "Bader charges", "method": {"name": "r²SCAN, with Bader's analysis of the density", "program": "our DFT code", "known_error": "In our tests on ten compounds of lanthanides with 4f in the core, our DFT code's charge on the lanthanide was 0.03 to 0.08 e higher than VASP's, and no other element's differed by more."}, "notes": ["A Bader charge is not an oxidation state: in a salt it's usually smaller, and in an alloy it also counts how the atoms share the space.", "Our own script averages the atoms' charges, and gives any maximum of the density on a bond between two like atoms of a non-metal or metalloid to those atoms.", "Electrons between the atoms, as in an electride, count as an atom's unless the density has a maximum there.", "The remaining notes are on the crystal's structure and ground state.", "Dy is calculated as trivalent, with its 4f electrons held in the core, so their moment and levels are left out. Its PAW file is pslibrary's, regenerated with an added f projector that was set by agreement with VASP."], "structure": {"cell": {"a": 8.361, "b": 5.254, "c": 6.798, "beta": 126.92}, "sites": [["Dy", "4e", 0, 0.1196, 0.25], ["Ni", "8f", 0.1253, 0.4054, 0.7002], ["B", "8f", 0.1707, 0.326, 0.0259]], "relaxed_in": "r²SCAN", "starting_structure": "a calculated one from the Materials Project"}, "values": {"mean_charges_e": {"Dy": 1.66, "Ni": -0.31, "B": -0.53}, "mean_basin_volumes_Å3": {"Dy": 15.2, "Ni": 12.8, "B": 9.4}}, "ground_state": {"method": "r²SCAN", "program": "our DFT code", "energy_above_hull_meV_per_atom": 0, "magnetic_order_without_4f_moments": "none"}, "run_times": {"this_property": ["Our DFT code, r²SCAN single point with Bader charges (10 atoms, 720 k-points): 18 s on 16 vCPUs (AMD EPYC)."]}}